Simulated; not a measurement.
{"formula": "Ca2MnReO6", "space_group": "P2_1/c", "property": "electric field gradients and quadrupole couplings", "method": {"name": "r²SCAN+U (U = 1.7 eV on Mn)", "program": "dft", "known_error": "In our tests on 74 crystals, none a known magnet or with a U, 83 quadrupole couplings lay typically 10% from the measured ones, but small ones can be far off, and in four salts with nearly degenerate d orbitals Fe's Mössbauer splittings were mostly 1.6 to 3 times too large."}, "notes": ["The gradients are for atoms at rest. Vzz is the tensor's principal value of largest size. A coupling is the size of eQVzz/h, for the isotope's tabulated quadrupole moment Q (Stone, IAEA, INDC(NDS)-0833, 2021). A site's number counts its element's sites in the structure's order. The gradients are calculated with harder PAW data than usual, which can change the gradients at elements other than Re by about a tenth.", "Spin–orbit coupling is left out, which can move the gradients at and beside Re. In our tests it moved some heavy elements' by next to nothing, and Bi's in Bi₂Se₃ by over half.", "The gradients are those of the magnetic state, whose order, uneven filling of the orbitals or slight distortion can give a site a gradient or an asymmetry that the structure's symmetry forbids. Where it makes a site's atoms differ, the largest is given. An NQR line leaves out the hyperfine field of that order, which would split it.", "The remaining notes are on the crystal's structure and ground state.", "The magnetic orders were compared without spin–orbit coupling, which is strong on Re, and can change which is lowest.", "r²SCAN+U can choose the wrong magnetic order, or give one to a crystal that really has none."], "caution": "Some of these results are doubtful; see the notes after them.", "values": {"sites": {"Ca": {"Vzz_1e21_V_per_m2": -2.44, "asymmetry": 0.37, "isotope": "43Ca", "quadrupole_coupling_size_MHz": 2.41, "highest_NQR_line_MHz": 0.508}, "Mn": {"Vzz_1e21_V_per_m2": 3.11, "asymmetry": 0.48, "isotope": "55Mn", "quadrupole_coupling_size_MHz": 24.8, "highest_NQR_line_MHz": 7.15}, "Re": {"Vzz_1e21_V_per_m2": 12.6, "asymmetry": 0.44, "Vzz_axis": "at 18° to its shortest bond (to O)", "isotope": "187Re", "quadrupole_coupling_size_MHz": 591, "highest_NQR_line_MHz": 171}, "O1": {"Vzz_1e21_V_per_m2": 4.17, "asymmetry": 0.52, "isotope": "17O", "quadrupole_coupling_size_MHz": 2.58, "highest_NQR_line_MHz": 0.739}, "O2": {"Vzz_1e21_V_per_m2": 1.67, "asymmetry": 0.85, "isotope": "17O", "quadrupole_coupling_size_MHz": 1.03, "highest_NQR_line_MHz": 0.28}, "O3": {"Vzz_1e21_V_per_m2": 4.39, "asymmetry": 0.54, "isotope": "17O", "quadrupole_coupling_size_MHz": 2.72, "highest_NQR_line_MHz": 0.776}}}, "structure": {"cell": {"a": 5.428, "b": 5.632, "c": 9.424, "beta": 124.38}, "sites": [["Ca", "4e", 0.2318, 0.0595, 0.7444], ["Mn", "2a", 0, 0, 0], ["Re", "2d", 0.5, 0, 0.5], ["O", "4e", 0.1596, 0.1872, 0.4519], ["O", "4e", 0.2741, 0.7207, 0.4467], ["O", "4e", 0.3585, 0.0349, 0.2602]], "relaxed_in": "r²SCAN+U (U = 1.7 eV on Mn)", "starting_structure": "a calculated one from the Materials Project"}, "ground_state": {"method": "r²SCAN+U", "program": "dft", "energy_above_hull_meV_per_atom": 0, "magnetic_order": "ferrimagnetic", "kind_of_order_is_decided_in_this_method": false}, "notes_on_the_results": {"notes": ["By Löwdin's projections, Re's d orbitals hold 4.66 electrons, and dxy + dx²−y² − (dxz + dyz)/2 − dz² is +0.40, with z along the axis of Vzz. These counts move charge from anions to cations, so they compare only between sites with like neighbours, and to about 0.03 electron. A positive imbalance makes Vzz more positive, but uneven p orbitals, which aren't counted, often outweigh it.", "At Ca, Mn, O1, O2 and O3, a coarser mesh of k-points may change the gradient by up to a quarter, or by 0.04 × 10²¹ V/m² where it is small.", "Where the asymmetry is near 1, Vzz's sign and axis say little.", "The remaining notes are on the crystal's structure and ground state.", "The magnetic order is undecided, since the lowest states are too close to rank with confidence.", "The gap depends on the order: in r²SCAN+U and on the same k-points, another state, with opposed spins and no net moment, has a gap of 0.36 eV.", "The electrons with a U may settle in several states, and this is the lowest that a search found in this cell.", "The crystal comes out as a metal with its U, which suits insulators: a U favours moments, and an order of charges or orbitals that would open a gap can be missed."]}, "run_times": {"this_property": ["r²SCAN+U single point with electric field gradients, 2 runs (20 atoms, spin-polarised, 800 eV cutoff): 2.2 min (378 k-points) and 4.7 min (768 k-points) on 16 vCPUs (AMD EPYC).", "r²SCAN+U single point (20 atoms, 420 k-points, spin-polarised): 72 s on 16 vCPUs (AMD EPYC).", "Together these used 2.1 vCPU-hours."]}}